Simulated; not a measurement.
{"formula": "ZnGeN2", "space_group": "Pna2_1", "property": "relaxed structure and ground state", "method": {"name": "rVV10", "program": "VASP 6.6.1", "in_general": "The crystal is relaxed with density functional theory in VASP, a plane-wave PAW code, using rVV10, a nonlocal van der Waals functional, with spin. DFT starts from a learned potential's guess (PET-MAD or PET-OMat) where that lies near the starting structure, and from the starting structure too where the guess goes far. A few collinear magnetic orders are tried wherever a moment survives, and the relaxation keeps the starting symmetry unless such an order lowers it. All this is at 0 K, for perfectly ordered crystals, without zero-point energy, spin–orbit coupling or a Hubbard U. VASP gives the energies, forces and stresses, and our own optimiser moves the atoms and the cell, with the stress corrected for the finite cutoff."}, "structure": {"cell": {"a": 5.544, "b": 6.528, "c": 5.285}, "sites": [["Zn", "4a", 0.0839, 0.1248, 0], ["Ge", "4a", 0.0767, 0.6254, 0.0005], ["N", "4a", 0.0671, 0.611, 0.36], ["N", "4a", 0.0973, 0.1392, 0.3913]], "relaxed_in": "rVV10", "starting_structure": "a measured one from the Crystallography Open Database", "before_relaxation": {"space_group": "Pna2_1", "cell": {"a": 5.454, "b": 6.441, "c": 5.194}, "sites": [["Zn", "4a", 0.083, 0.12, 0], ["Ge", "4a", 0.083, 0.625, 0], ["N", "4a", 0.07, 0.615, 0.365], ["N", "4a", 0.095, 0.14, 0.385]]}}, "values": {"volume_Å3_per_atom": 11.95, "density_g_per_cm3": 5.77, "formation_energy_eV_per_atom": -0.214, "band_gap_eV": 1.4, "least_direct_gap_eV": 1.4, "magnetic_order": "none"}, "measured": ["Measured at an unlisted temperature: a = 5.454 Å, b = 6.441 Å and c = 5.194 Å (Wintenberger et al., Materials Research Bulletin 8, 1049, 1973; COD 1528213). The relaxed volume is 4.8% larger. In the measured cell, the relaxed fractional coordinates put every atom within 0.05 Å of its measured place."], "notes_on_the_results": {"notes": ["Relaxed ZnGeN₂: space group Pna2_1, 16 atoms in the primitive cell, 11.95 Å³ per atom, 5.77 g/cm³", "Neighbours: Zn has 4 N (1 at 2.05, 2 at 2.07 and 1 at 2.08 Å) [ZnN₄ tetrahedron, angles 107 to 114°]. Ge has 4 N (1 at 1.89 and 3 at 1.90 Å) [GeN₄ tetrahedron]. N1 has 2 Ge at 1.89 and 1.90 Å and 2 Zn at 2.05 and 2.07 Å. N2 has 2 Ge at 1.90 Å and 2 Zn at 2.07 and 2.08 Å. The shortest Zn–Ge distance is 3.18 Å, Ge–Ge 3.21 Å and Zn–Zn 3.22 Å.", "Formation energy: −0.214 eV per atom, from hcp Zn (space group P6_3/mmc), Ge (space group Fd-3m) and N₂ molecules.", "Magnetism: no moments survive from a start with parallel spins.", "Band gap (rVV10): 1.40 eV, direct, at Γ."]}, "run_times": {"this_calculation": ["VASP, rVV10 single point, 2 runs (16 atoms): 44 s (36 k-points, spin-polarised, light settings) and 73 s (96 k-points) on 32 vCPUs (AMD EPYC).", "The learned potential PET-OMat, finite-difference Hessian to precondition DFT's relaxation (16 atoms): 11 s on 4 vCPUs (AMD EPYC).", "VASP, rVV10 relaxation (16 atoms, 36 k-points, 3 steps): 2.2 min on 32 vCPUs (AMD EPYC).", "VASP, rVV10 single point with band energies (16 atoms, 48 k-points, bands at 67 k-points): 3.5 min on 32 vCPUs (AMD EPYC).", "Together these used 4.1 vCPU-hours."]}}